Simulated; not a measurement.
{"formula": "Ag1.25Cu0.75CdSiS4", "space_group": "Pmn2_1", "property": "random alloy", "of": {"alloy": "(Ag1-xCux)2CdSiS4", "x": 0.375}, "method": {"name": "r²SCAN on a special quasirandom cell of 128 atoms, at 0 K and without the entropy of mixing; the gap is HSE06's without spin–orbit coupling, self-consistent on one k-point, plus what a dense mesh adds in the end members, and with degenerate band edges averaged", "program": "The DFT code, and icet 4.0 for the arrangement", "known_error": "In our tests on 80 compounds of Cu or Ag, HSE06 missed the measured gap by 0.35 eV on average, and was usually too narrow; in 15 alloys, mostly of tetrahedral semiconductors, its bowing was 0.2 eV off on average."}, "notes": ["The distances are means over each shared site's 4 nearest atoms.", "The formation energy is relative to fcc Ag, fcc Cu, hcp Cd, diamond Si and orthorhombic S₈."], "structure": {"cell": {"a": 7.678, "b": 6.77, "c": 6.464}, "sites": [[{"Ag": 0.625, "Cu": 0.375}, "4b", 0.2444, 0.175, 0], ["Cd", "2a", 0, 0.3558, 0.487], ["Si", "2a", 0, 0.678, 0.9869], ["S", "2a", 0, 0.3792, 0.8816], ["S", "2a", 0, 0.6923, 0.3167], ["S", "4b", 0.2246, 0.8318, 0.8739]], "relaxed_in": "r²SCAN", "starting_structure": "one between the relaxed Ag2CdSiS4 and Cu2CdSiS4, both begun in the structure of Ag2CdSiS4, which is a calculated one from the Materials Cloud three-dimensional crystals database, as copied in the data set Massive Atomic Diversity"}, "values": {"band_gap_eV": 2.22, "band_gap_with_spin_orbit_eV": 2.21, "gap_type": "direct", "valence_top_at": "Γ", "conduction_bottom_at": "Γ", "bowing_at_this_x_eV": 0.15, "end_members_gaps_in_this_structure_eV": {"Ag2CdSiS4": 2.2, "Cu2CdSiS4": 2.34}, "mixing_energy_meV_per_atom": 9.8, "interaction_parameter_eV_per_shared_site": 0.167, "formation_energy_eV_per_atom": -0.591, "density_g_per_cm3": 4.46, "volume_Å3_per_atom": 21.0, "volume_above_vegards_law_percent": -0.2, "mean_nearest_neighbour_distances_Å": {"Ag–S": 2.53, "Cu–S": 2.33}}, "ground_state": {"method": "r²SCAN", "program": "dft", "energy_above_hull_meV_per_atom": 10}, "notes_on_the_results": {"notes": ["The structure is the supercell's average, in Ag2CdSiS4's symmetry, and the atoms lie up to 0.25 Å from its sites. A learned potential took the relaxation's first steps, and DFT finished it."]}, "run_times": {"this_property": ["r²SCAN single point, 2 runs (16 atoms): 17 s (36 k-points, spin-polarised) and 30 s (120 k-points) on 4 vCPUs (AMD EPYC).", "r²SCAN relaxation (16 atoms, 36 k-points, 6 steps): 15 s on 16 vCPUs (AMD EPYC).", "r²SCAN single point with band energies (16 atoms, 36 k-points, bands at 66 k-points): 10 s on 16 vCPUs (AMD EPYC).", "r²SCAN single point with band energies (16 atoms, 36 k-points, bands at 4 k-points): 16 s on 4 vCPUs (AMD EPYC).", "The learned potential PET-MAD, first guess at the structure, which DFT may not use (16 atoms): 9 s on 4 vCPUs (Intel Xeon).", "r²SCAN single point, 5 runs (16 atoms): from 23 s (64 k-points) to 31 s (36 k-points, spin-polarised) on 4 vCPUs (Intel Xeon), summing to 2.3 min.", "r²SCAN relaxation, 3 runs (16 atoms): from 18 s (24 k-points, 2 steps) to 32 s (36 k-points, 6 steps) on 4 vCPUs (Intel Xeon), summing to 72 s.", "r²SCAN relaxation (128 atoms, 2×2×2 k-mesh, 5 steps): 3.0 min on 16 vCPUs (Intel Xeon).", "r²SCAN single point with band energies, 2 runs: 17 s (16 atoms, 36 k-points, bands at 72 k-points) and 32 s (128 atoms, 1 k-point, bands at 2 k-points) on 16 vCPUs (Intel Xeon).", "r²SCAN single point with band energies, 3 runs (16 atoms): from 9 s (36 k-points, bands at 4 k-points) to 30 s (8 k-points, bands at 2 k-points) on 4 vCPUs, summing to 53 s.", "The learned potential PET-MAD, relaxations of the shaken end members, with the choice of their supercell (128 atoms): 89 s on 4 vCPUs (AMD EPYC).", "HSE06 single point with band energies, 4 runs (16 atoms, bands at 2 k-points): from 25 s (36 k-points) to 71 s (8 k-points) on 16 vCPUs (Intel Xeon), summing to 3.1 min.", "icet and the learned potential PET-MAD, search for a special quasirandom structure, and its relaxation to start DFT from (128 atoms): 2.4 min on 4 vCPUs (AMD EPYC).", "r²SCAN+SOC single point with band energies, 2 runs (16 atoms, 8 k-points, bands at 2 k-points): 67 to 72 s each on 4 vCPUs (Intel Xeon).", "HSE06 single point with unfolded bands (128 atoms, 1 k-point, bands at 2 k-points): 32 min on 32 vCPUs (Intel Xeon).", "Together these used 20 vCPU-hours.", "Its runs, timed or not, include those on its pure end members."]}}